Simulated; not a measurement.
{"formula": "ZrAgZn2", "space_group": "Cmcm", "property": "relaxed structure and formation energy", "method": {"name": "r²SCAN", "program": "dft", "known_error": "On alloys and other crystals with few anions or none in our tests, it missed measured formation enthalpies by 0.05 eV per atom and volumes by 1.5% on average. Its competing phases and elements may have used any of our builds. Put on one zero, their energies agreed within 0.13 meV per atom in nine of ten, but about one magnetic run in fifty ended in another state."}, "notes": ["A learned potential took the relaxation's first steps, and DFT finished it. No distortion of lower symmetry was looked for, except any that an order of spins or orbitals brings, so the crystal may be unstable against one.", "The hull is built from a list of measured and predicted phases of these elements, in the same method. Most of those were relaxed by a learned potential and then loosely by DFT, which in a few left the potential's cell as it was.", "In our tests the cohesive energies of 22 transition metals missed by 0.4 eV per atom on average, and a compound carries its elements' errors in proportion.", "The states at the Fermi level are averaged over about 0.1 eV.", "The formation energy is relative to ω-Zr (lower in r²SCAN than its usual form), fcc Ag and hcp Zn.", "Our list of phases has no other structure of this formula, so none was compared."], "values": {"formation_energy_eV_per_atom": -0.168, "energy_above_hull_meV_per_atom": 113, "cohesive_energy_eV_per_atom": 3.04, "band_gap_eV": 0.0, "states_at_fermi_level_per_eV_per_atom": 0.61, "unenhanced_sommerfeld_coefficient_mJ_per_K2_per_mol_of_atoms": 1.43, "density_g_per_cm3": 8.05, "volume_Å3_per_atom": 17.0, "magnetic_order": "none", "dimensions_of_bonding": 3, "is_polar": false, "nearest_neighbours_Å": {"Zn–Zn": 2.45, "Ag–Zn": 2.6, "Zr–Ag": 2.88}, "neighbours": {"Zr": "5 Ag (1 at 2.88, 2 at 3.02 and 2 at 3.34 Å), 10 Zn (4 at 2.91, 2 at 3.18 and 4 at 3.24 Å) and 2 Zr at 3.58 Å", "Ag": "6 Zn (2 at 2.60 and 4 at 2.65 Å) and 5 Zr (1 at 2.88, 2 at 3.02 and 2 at 3.34 Å)", "Zn": "2 Zn at 2.45 and 2.49 Å, 3 Ag (1 at 2.60 and 2 at 2.65 Å) and 5 Zr (2 at 2.91, 1 at 3.18 and 2 at 3.24 Å)"}, "shortest_distances_of_other_pairs_Å": {"Ag–Ag": 3.94}, "lowest_mixture_of_other_formulas": [{"formula": "ZrZn2", "space_group": "Fd-3m", "share_of_atoms": 0.75, "formation_energy_eV_per_atom": -0.374, "structure_is_from": "the Materials Project"}, {"formula": "Ag", "share_of_atoms": 0.25}], "energy_above_that_mixture_meV_per_atom": 113}, "structure": {"cell": {"a": 4.362, "b": 9.929, "c": 6.281}, "sites": [["Zr", "4c", 0, 0.087, 0.25], ["Ag", "4c", 0, 0.7973, 0.25], ["Zn", "8f", 0, 0.3813, 0.0516]], "relaxed_in": "r²SCAN", "before_relaxation": {"source": "a guess, made by putting other elements into a known structure and scaling its cell", "space_group": "Cmcm", "cell": {"a": 4.448, "b": 9.859, "c": 6.331}, "sites": [["Zr", "4c", 0, 0.0981, 0.25], ["Ag", "4c", 0, 0.7999, 0.25], ["Zn", "8f", 0, 0.3821, 0.0586]]}}, "notes_on_the_results": {"notes": ["No lower state came from starting with parallel or opposed spins."]}, "run_times": {"relaxation_and_ground_state": ["The learned potential PET-MAD, first guess at the structure, which DFT may not use (8 atoms): 15 s on 4 vCPUs (Intel Xeon).", "r²SCAN single point, 8 runs (8 atoms): from 11 s (72 k-points, spin-polarised) to 30 s (600 k-points) on 4 vCPUs (Intel Xeon), summing to 2.8 min.", "r²SCAN single point, 4 runs (16 atoms, spin-polarised, light settings): from 14 s (120 k-points) to 26 s (160 k-points) on 16 vCPUs, summing to 73 s.", "r²SCAN relaxation, 2 runs (8 atoms): 7 s (600 k-points, 4 steps) and 10 s (300 k-points, 5 steps) on 16 vCPUs.", "r²SCAN single point with band energies (8 atoms, 320 k-points, bands at 261 k-points): 14 s on 16 vCPUs (Intel Xeon).", "Together these used 40 vCPU-minutes."]}}